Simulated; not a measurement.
{"formula": "Cs2AgVSe4", "space_group": "Fddd", "property": "Bader charges", "method": {"name": "r²SCAN+rVV10, with Bader's analysis of the density", "program": "our DFT code", "known_error": "In our tests on over 100 crystals, our DFT code's and VASP's mean charges of an element differed by 0.01 e in the median, and by about 0.3 e at most, in perchlorates, where our DFT code's match a calculation with all the electrons."}, "notes": ["A Bader charge is not an oxidation state: in a salt it's usually smaller, and in an alloy it also counts how the atoms share the space.", "Our own script averages the atoms' charges, and gives any maximum of the density on a bond between two like atoms of a non-metal or metalloid to those atoms.", "The remaining notes are on the crystal's structure and ground state.", "r²SCAN+rVV10 puts Cu's and Ag's filled d levels too high, so such a compound's gap is typically 0.6 to 1.1 eV too narrow, and can close."], "values": {"mean_charges_e": {"Cs": 0.8, "Ag": 0.25, "V": 1.43, "Se": -0.82}, "mean_basin_volumes_Å3": {"Cs": 38.4, "Ag": 22.7, "V": 10.7, "Se": 38.6}}, "structure": {"origin_choice": 2, "cell": {"a": 5.996, "b": 14.317, "c": 24.675}, "sites": [["Cs", "16g", 0.125, 0.125, 0.4434], ["Ag", "8a", 0.125, 0.125, 0.125], ["V", "8b", 0.125, 0.125, 0.625], ["Se", "32h", 0.0846, 0.2798, 0.9304]], "relaxed_in": "r²SCAN+rVV10", "starting_structure": "a calculated one, made by putting other elements into a structure from the Materials Project or the Crystallography Open Database and relaxing it with the learned potential PET-OMat"}, "ground_state": {"method": "r²SCAN+rVV10", "program": "our DFT code", "energy_above_hull_meV_per_atom": 0, "magnetic_order": "none"}, "run_times": {"this_property": ["Our DFT code, r²SCAN+rVV10 single point with Bader charges (16 atoms, 80 k-points): 18 s on 16 vCPUs (Intel Xeon)."]}}